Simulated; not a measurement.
{"formula": "Dy2NpN4", "space_group": "Pbam", "property": "refractive index and optical absorption", "method": {"name": "r²SCAN by independent particles, moved to HSE06's gap, without excitons, local fields, phonons or spin–orbit coupling", "program": "our DFT code", "known_error": "We have no test on magnets or with 4f electrons held in the core, and in our tests on 54 other crystals with direct gaps over 1.2 eV, it missed the refractive index measured below the gap by 3% on average."}, "notes": ["Spin–orbit coupling, which is left out, splits a partly filled f shell, and may change the gap and this spectrum markedly.", "The onsets share the error of HSE06's gap. We have no test on such magnets, and in our tests on four magnetic dioxides of actinides HSE06 missed the measured gap by 0.3 eV on average.", "The remaining notes are on the crystal's structure and ground state.", "Dy is calculated as trivalent, with its 4f electrons held in the core, so their moment and levels are left out. Its PAW file is pslibrary's, regenerated with an added f projector that was set by agreement with VASP.", "A partly filled 5f shell has several states in r²SCAN, and a calculation can end in one that is up to 0.1 eV per atom above the lowest, with another gap and another ranking of the magnetic orders.", "The ground state's moments on neptunium are the spins alone, without the orbital moments that spin–orbit coupling brings. The real moments on neptunium, and their order, may be quite different, or they may vanish.", "r²SCAN puts the filled 5f levels of neptunium too high and the empty ones too low, so the real gap may be much wider than r²SCAN's.", "With spin–orbit coupling a gap in r²SCAN is usually too narrow, so it needn't be nearer the real one than the gap without.", "The ground state's values with spin–orbit coupling are our DFT code's without it, plus the changes that VASP finds in r²SCAN, since our DFT code can't add it with our PAW files that hold 4f electrons in the core.", "r²SCAN can choose the wrong magnetic order, or give one to a crystal that really has none."], "caution": "The crystal's structure or ground state is in some doubt; see the notes after the results.", "structure": {"cell": {"a": 5.792, "b": 9.574, "c": 3.517}, "sites": [["Dy", "4g", 0.0692, 0.3218, 0], ["Np", "2b", 0, 0, 0.5], ["N", "4g", 0.2313, 0.0472, 0], ["N", "4h", 0.1394, 0.8065, 0.5]], "relaxed_in": "r²SCAN", "starting_structure": "a calculated one from the Alexandria database"}, "values": {"refractive_index_at_long_wavelengths": 2.71, "electronic_permittivity": 7.33, "refractive_index_at_589_nm": 2.87, "refractive_index_at_589_nm_by_polarisation": {"along a": 2.85, "along b": 2.9, "along c": 2.86}, "birefringence_at_long_wavelengths": 0.06, "birefringence_at_589_nm": 0.051, "abbe_number": null, "onset_of_direct_absorption_at_1_per_μm_eV": 2.88, "onset_above_band_gap_eV": 0.69, "onset_of_direct_absorption_at_10_per_μm_eV": 3.52, "direct_absorption_at_589_nm_per_μm": 0, "efficiency_of_an_ideal_solar_cell_0.5_μm_thick_by_direct_absorption_percent": 5.3}, "ground_state": {"method": "r²SCAN", "program": "our DFT code", "energy_above_hull_meV_per_atom": 0, "magnetic_order_without_4f_moments": "antiferromagnetic"}, "notes_on_the_results": {"notes": ["Every transition is moved up by 1.46 eV, which makes the least direct gap 2.63 eV, as in HSE06. The band gap in HSE06 is 2.19 eV, and without phonons nothing is absorbed between the two.", "The transition across r²SCAN's least direct gap is forbidden or nearly so: its Kane energy 2|p|²/m is under 0.01 eV. The first transition at that point whose mean Kane energy is 1 eV or more lies 1.61 eV higher.", "Some polarisation reaches 1 per μm at 2.67 eV, and each has done so by 2.89 eV. But they don't all reach it at once until 3.08 eV. By axis, it is first reached at 2.75 eV along a, 2.67 eV along b and 2.89 eV along c.", "Up to 10 eV, the mean ε₂, smoothed by 0.1 eV, has a peak of 8.4 at 4.8 eV.", "The mean index rises by 0.1522 from 656 to 486 nm, for an Abbe number of 12.3, which doesn't count, since the crystal absorbs at or near those wavelengths.", "Sunlight (AM1.5G) offers 10.8 mA/cm² above the band gap of 2.19 eV, of which a film 500 nm thick on a mirror, with no reflection at its front, absorbs 3.1 by direct transitions. With only the radiative loss of a perfect absorber with that gap, a film's efficiency would be 5.3%. With so indirect a gap a real film also absorbs with a phonon's help, as silicon does, and could be far more efficient. That is as uncertain as the absorption near the edge.", "The shift exceeds the gap that it corrects, so the strength of the absorption near the edge is uncertain. Where that absorption is strong, the index is uncertain too, even at long wavelengths. In a magnet one shift for all transitions is crude, and those within an ion's own shell, which colour many such crystals, are missing. With Np, spin–orbit coupling could lower the edge by anything from almost nothing to about 1.2 eV, and no value from this spectrum is corrected for that. If p, d or f levels of Np form a band edge, spin–orbit coupling mixes them, which can brighten a weak or forbidden transition, though not one that parity forbids, and can shrink the spread between polarisations. The 4f electrons of Dy are held in the core, so every transition from or to them is missing, and the real crystal can absorb light below these onsets. r²SCAN misplaces the f levels of Np, so the transitions from or to them are unreliable.", "The remaining notes are on the crystal's structure and ground state.", "The ground state's band edges weren't searched for again with spin–orbit coupling, so its gap with that may be too wide."]}, "run_times": {"this_property": ["Our DFT code, HSE06 single point with band energies, 2 runs (28 atoms, 24 k-points, bands at 6 k-points, spin-polarised): 14 to 19 min each on 16 vCPUs (Intel Xeon).", "Our DFT code, PBEsol+U single point, 2 runs (28 atoms, 8 k-points, spin-polarised): 31 to 33 s each on 4 vCPUs (Intel Xeon).", "Our DFT code, PBEsol+U search for the lowest filling of the orbitals (28 atoms, 8 k-points, spin-polarised, light settings): 42 s on 4 vCPUs (Intel Xeon).", "Our DFT code, r²SCAN single point with independent-particle optics, 2 runs (28 atoms, 96 k-points, spin-polarised): 42 s (1 k-point for the optics, 124 empty bands) and 21 min (172 empty bands, k·p interpolation between the k-points) on 16 vCPUs (Intel Xeon).", "Together these used 15 vCPU-hours."]}}